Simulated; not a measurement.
{"formula": "Ba3(BO3)As", "space_group": "P6_3/mmc", "property": "point defect", "of": {"defect": "O vacancy"}, "method": {"name": "DD-RSH-CAM supercell at one k-point, with the atoms held where r²SCAN left them after a search in PBEsol, and corrected for its size", "program": "VASP 6.6.1, with our DFT code for the band gap and the permittivities, and pydefect 0.10.1 for the correction", "known_error": "Seven anion vacancies' levels were 0.2 eV from measured ones on average."}, "notes": ["Charges from +2 to 0 were calculated, in a supercell of 48 atoms whose images lie 9.6 Å apart. There, at one mean-value k-point, away from Γ, VASP relaxed five defect structures with PBEsol, and then, with r²SCAN, the best at each charge that the defect held. A relaxation stops, often at its first step in the second functional, once it is predicted to gain under 4 meV more in the first or 8 meV in the second, and that gain is counted. One that runs out of steps may have up to 50 meV left. The size correction (after Kumagai and Oba) uses a static permittivity of 13.6 to 15.2 by axis.", "In our tests on nine oxides of Zn, Cd or main-group metals, DD-RSH-CAM's gap was always wider than the measured one, by 0.7 eV on average. So this gap may be too wide, and levels may lie nearer one edge or both than is given.", "The remaining notes are on the crystal's structure and ground state.", "The gap in r²SCAN is typically 20 to 30% too narrow, by our tests."], "caution": "Some of these results are doubtful; see the notes after them.", "structure": {"cell": {"a": 5.534, "c": 13.914}, "sites": [["Ba", "2b", 0, 0, 0.25], ["Ba", "4f", "1/3", "2/3", 0.6021], ["B", "2c", "1/3", "2/3", 0.25], ["As", "2a", 0, 0, 0], ["O", "6h", 0.4782, 0.9564, 0.25]], "relaxed_in": "r²SCAN", "starting_structure": "a measured one from the Crystallography Open Database"}, "values": {"host_band_gap_eV": 2.87, "stable_charges": [2, 1, 0], "further_charges_may_be_stable": true, "transition_levels": [{"charges": "+2/+1", "above_valence_band_eV": 0.69, "below_conduction_band_eV": 2.18}, {"charges": "+1/0", "above_valence_band_eV": 1.28, "below_conduction_band_eV": 1.59}]}, "ground_state": {"method": "r²SCAN", "program": "our DFT code", "energy_above_hull_meV_per_atom": 0, "magnetic_order": "none"}, "notes_on_the_results": {"notes": ["VASP then ran DD-RSH-CAM on three of the defect's structures and on the perfect cell, with the atoms held. Those are the states that were stable in r²SCAN or might become so, and the hybrid hasn't tested any other charge. The valence-band top is the perfect cell's highest level, moved by r²SCAN's step from its k-point to the true top, and the gap of 2.9 eV is DD-RSH-CAM's by our DFT code. DD-RSH-CAM's share of exact exchange falls from 100% at short range to 21% at long range, which is the inverse of the crystal's electronic permittivity, and is half way between at 0.4 Å.", "As the Fermi level rises through the gap, the defect's charge goes from +2 to +1, then 0. (+2/+1) lies 0.69 eV above the valence-band top and 2.18 eV below the conduction-band bottom. (+1/0) lies 1.28 eV above the valence-band top and 1.59 eV below the conduction-band bottom. No negative state was found to be stable in the gap.", "Counting from the valence-band top, the study from r²SCAN's energies, in HSE06's gap of 2.3 eV, has (+2/+1) at 0.14 eV; (+1/0) at 0.83 eV. That puts (+2/+1) 2.15 eV and (+1/0) 1.46 eV below HSE06's conduction-band bottom.", "At a charge of +2, its nearest B (at first 1.39 Å away) moves about 0.45 Å outwards. At a charge of +1, with one unpaired electron and 79% of the atoms' spin on one B and two O, its nearest B (at first 1.39 Å away) moves about 0.15 Å outwards. At a charge of 0, its nearest B (at first 1.39 Å away) moves about 0.05 Å inwards.", "At a charge of +1, DD-RSH-CAM leaves a force of 0.8 eV/Å, net of any in the perfect cell, on an atom, so that state might gain up to some tenths of an eV by relaxing.", "No run was made at a negative charge, since the search stops where PBEsol shows no level of the defect's own for more electrons, so such a state isn't ruled out."]}, "run_times": {"this_property": ["Our DFT code, r²SCAN DFPT permittivity and Born charges with their ground state (16 atoms, 50 k-points, further k-points of its own for the field's response): 34 s on 16 vCPUs (AMD EPYC).", "Our DFT code, RPA@r²SCAN dielectric matrix at one q-point with its ground state (16 atoms, 4 k-points, 1,539 empty bands, 150 eV screening cutoff): 44 s on 16 vCPUs (AMD EPYC).", "Our DFT code, DD-RSH-CAM single point (16 atoms, 32 k-points): 46 s on 16 vCPUs (AMD EPYC).", "Our DFT code, DD-RSH-CAM's screened stand-in single point with band energies (16 atoms, 32 k-points, bands at 1 k-point): 62 s on 16 vCPUs (AMD EPYC).", "Our DFT code, r²SCAN single point (16 atoms, 32 k-points): 8 s on 4 vCPUs (AMD EPYC).", "Our DFT code, HSE06 single point with band energies (16 atoms, 32 k-points, bands at 1 k-point): 52 s on 16 vCPUs (AMD EPYC).", "Our DFT code, r²SCAN single point with band energies (16 atoms, 81 k-points, bands at 4 k-points): 14 s on 4 vCPUs (AMD EPYC).", "Our DFT code, r²SCAN DFPT Γ-point phonons, permittivity and Born charges with their ground state (16 atoms, 50 k-points, further k-points of its own for the field's response): 59 s on 16 vCPUs (AMD EPYC).", "pydefect, finite-size charge corrections, 8 runs: 2 s each on 4 vCPUs, summing to 16 s.", "Its runs, timed or not, include those on the perfect crystal, and the semilocal search for the defect's structures."]}}